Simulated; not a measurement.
{"formula": "Li2ZnGeS4", "space_group": "Pna2_1", "property": "refractive index and optical absorption", "method": {"name": "r²SCAN by independent particles, moved to HSE06's gap, without excitons, local fields, phonons or spin–orbit coupling", "program": "dft", "known_error": "In our tests on 54 crystals with direct gaps over 1.2 eV, it missed the refractive index measured below the gap by 3% on average, while Abbe numbers were about a quarter too high, and absorption near the edge was often only half the measured."}, "notes": ["The onsets share the error of HSE06's gap. In our tests on 150 semiconductors to which it gave 1 to 4 eV, HSE06 missed the measured gap by 0.3 eV on average, and was up to about 1 eV too narrow in ionic ones.", "The remaining notes are on the crystal's structure and ground state.", "The gap in r²SCAN is typically 20 to 30% too narrow, by our tests."], "structure": {"cell": {"a": 13.083, "b": 7.849, "c": 6.243}, "sites": [["Li", "4a", 0.0783, 0.2416, 0], ["Li", "4a", 0.1621, 0.9933, 0.4946], ["Zn", "4a", 0.1621, 0.4862, 0.4945], ["Ge", "4a", 0.0889, 0.7363, 0.9942], ["S", "4a", 0.0718, 0.2461, 0.6077], ["S", "4a", 0.0945, 0.7346, 0.6381], ["S", "4a", 0.1644, 0.5041, 0.1191], ["S", "4a", 0.1666, 0.9719, 0.108]], "relaxed_in": "r²SCAN", "starting_structure": "a measured one from the Crystallography Open Database"}, "values": {"refractive_index_at_long_wavelengths": 2.15, "electronic_permittivity": 4.63, "refractive_index_at_589_nm": 2.23, "refractive_index_at_589_nm_by_polarisation": {"along a": 2.24, "along b": 2.21, "along c": 2.24}, "birefringence_at_long_wavelengths": 0.019, "birefringence_at_589_nm": 0.027, "abbe_number": 21, "onset_of_direct_absorption_at_1_per_μm_eV": 4.08, "onset_above_band_gap_eV": 0.18, "onset_of_direct_absorption_at_10_per_μm_eV": 4.34, "direct_absorption_at_589_nm_per_μm": 0, "efficiency_of_an_ideal_solar_cell_0.5_μm_thick_by_direct_absorption_percent": 0.0}, "ground_state": {"method": "r²SCAN", "program": "dft", "energy_above_hull_meV_per_atom": 0, "magnetic_order": "none"}, "notes_on_the_results": {"notes": ["Every transition is moved up by 0.72 eV, which makes the least direct gap 3.90 eV, as in HSE06. That is also its band gap.", "The transition across r²SCAN's least direct gap, at Γ, is forbidden or nearly so: its Kane energy 2|p|²/m is under 0.01 eV. The first transition at that point whose mean Kane energy is 1 eV or more lies 0.13 eV higher.", "Some polarisation reaches 1 per μm at 4.04 eV, and at 4.16 eV all of them do, a spread of 0.12 eV. By axis, it is first reached at 4.04 eV along a, 4.16 eV along b and 4.11 eV along c.", "Up to 11 eV, the mean ε₂, smoothed by 0.1 eV, has a peak of 8.1 at 7.1 eV."]}, "run_times": {"this_property": ["HSE06 single point with band energies (32 atoms, 8 k-points, bands at 4 k-points): 35 s on 16 vCPUs (AMD EPYC).", "r²SCAN single point with independent-particle optics (32 atoms, 36 k-points, 18-point k-mesh for the optics, 235 bands, k·p interpolation between the k-points): 2.6 min on 4 vCPUs (AMD EPYC).", "r²SCAN single point with independent-particle optics (32 atoms, 36 k-points, 1 k-point for the optics, 58 empty bands): 26 s on 16 vCPUs (AMD EPYC).", "Together these used 27 vCPU-minutes."]}}